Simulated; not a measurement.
{"formula": "La8RhAg2", "space_group": "C2/m", "property": "relaxed structure and formation energy", "method": {"name": "r²SCAN", "program": "dft", "known_error": "On alloys and other crystals with few anions or none in our tests, it missed measured formation enthalpies by 0.05 eV per atom and volumes by 1.5% on average. Its competing phases and elements may have used any of our builds. Put on one zero, their energies agreed within 0.13 meV per atom in nine of ten, but about one magnetic run in fifty ended in another state."}, "notes": ["A learned potential took the relaxation's first steps, and DFT finished it. No distortion of lower symmetry was looked for, except any that an order of spins or orbitals brings, so the crystal may be unstable against one.", "The hull is built from a list of measured and predicted phases of these elements, in the same method. Most of those were relaxed by a learned potential and then loosely by DFT, which in a few left the potential's cell as it was.", "In our tests the cohesive energies of 22 transition metals missed by 0.4 eV per atom on average, and a compound carries its elements' errors in proportion.", "The states at the Fermi level are averaged over about 0.1 eV.", "A label such as La1 counts that element's sites, in the structure's order.", "The formation energy is relative to double hcp La, fcc Rh and fcc Ag.", "Our list of phases has no other structure of this formula, so none was compared."], "structure": {"cell": {"a": 19.158, "b": 5.435, "c": 6.996, "beta": 111.04}, "sites": [["La", "4i", 0.0885, 0, 0.4439], ["La", "4i", 0.1654, 0, 0.0086], ["La", "4i", 0.2956, 0, 0.6665], ["La", "4i", 0.4797, 0, 0.195], ["Rh", "2a", 0, 0, 0], ["Ag", "4i", 0.333, 0, 0.27]], "relaxed_in": "r²SCAN", "before_relaxation": {"source": "a calculated one from the Alexandria database", "space_group": "C2/m", "cell": {"a": 19.115, "b": 5.456, "c": 6.992, "beta": 111.12}, "sites": [["La", "4i", 0.0894, 0, 0.4475], ["La", "4i", 0.164, 0, 0.0088], ["La", "4i", 0.2958, 0, 0.6723], ["La", "4i", 0.4803, 0, 0.1969], ["Rh", "2a", 0, 0, 0], ["Ag", "4i", 0.3327, 0, 0.2721]]}}, "values": {"formation_energy_eV_per_atom": -0.234, "energy_above_hull_meV_per_atom": 41, "cohesive_energy_eV_per_atom": 4.11, "band_gap_eV": 0.0, "states_at_fermi_level_per_eV_per_atom": 0.97, "unenhanced_sommerfeld_coefficient_mJ_per_K2_per_mol_of_atoms": 2.29, "density_g_per_cm3": 6.98, "volume_Å3_per_atom": 30.9, "magnetic_order": "none", "dimensions_of_bonding": 3, "is_polar": false, "nearest_neighbours_Å": {"La–Rh": 2.96, "La–Ag": 3.04}, "neighbours": {"La1": "1 Rh at 2.96 Å, 2 Ag at 3.39 Å and 8 La at 3.49 to 3.83 Å", "La2": "3 Ag (1 at 3.07 and 2 at 3.35 Å), 1 Rh at 3.15 Å and 7 La at 3.45 to 4.03 Å", "La3": "4 Ag (1 at 3.10, 2 at 3.80 and 1 at 4.02 Å) and 10 La at 3.45 to 4.09 Å", "La4": "1 Ag at 3.04 Å, 5 La (1 at 3.09, 2 at 3.49 and 2 at 3.78 Å) and 2 Rh at 3.13 Å", "Rh": "8 La (2 at 2.96, 4 at 3.13 and 2 at 3.15 Å) [cube]", "Ag": "9 La (7 at 3.04 to 3.39 and 2 at 3.80 Å)"}, "lowest_mixture_of_other_formulas": [{"formula": "La5RhAg2", "space_group": "Pnma", "share_of_atoms": 0.727, "formation_energy_eV_per_atom": -0.378, "structure_is_by_analogy": true}, {"formula": "La", "share_of_atoms": 0.273}], "energy_above_that_mixture_meV_per_atom": 41}, "notes_on_the_results": {"notes": ["No lower state came from starting with parallel or opposed spins."]}, "run_times": {"relaxation_and_ground_state": ["The learned potential PET-MAD, first guess at the structure, which DFT may not use (11 atoms): 12 s on 4 vCPUs (AMD EPYC).", "r²SCAN single point, 3 runs (11 atoms): from 37 s (120 k-points, light settings) to 69 s (36 k-points, spin-polarised) on 4 vCPUs (Intel Xeon), summing to 2.5 min.", "r²SCAN single point, 18 runs: from 10 s (11 atoms, 120 k-points, spin-polarised, light settings) to 53 s (22 atoms, 60 k-points, spin-polarised, light settings) on 16 vCPUs, summing to 9.2 min.", "r²SCAN relaxation (11 atoms, 144 k-points, 9 steps): 32 s on 16 vCPUs (Intel Xeon).", "r²SCAN single point with band energies (11 atoms, 144 k-points, bands at 204 k-points): 62 s on 16 vCPUs (Intel Xeon).", "Together these used 3.0 vCPU-hours."]}}